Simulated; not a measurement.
{"formula": "CsLi6NbO6", "space_group": "R-3m", "property": "band gap", "method": {"name": "HSE06, without phonons or spin–orbit coupling, but for the values that name the coupling", "program": "dft"}, "notes": ["Coordinates of k are in the reciprocal axes of the conventional cell."], "values": {"band_gap_eV": 5.24, "gap_type": "indirect", "valence_top_at": "Γ", "conduction_bottom_at": "zone-boundary point k = (0.5, 0.5, 0)", "least_direct_gap_eV": 5.47, "least_direct_gap_at": "Γ", "band_gap_with_spin_orbit_eV": 5.23}, "structure": {"cell": {"a": 8.328, "c": 7.351}, "sites": [["Cs", "3a", 0, 0, 0], ["Li", "18g", 0.3414, 0, 0.5], ["Nb", "3b", 0, 0, 0.5], ["O", "18h", 0.1177, 0.8823, 0.6499]], "relaxed_in": "r²SCAN", "starting_structure": "a calculated one, made by putting other elements into a structure from the Materials Project or the Crystallography Open Database and relaxing it with the learned potential PET-OMat"}, "ground_state": {"method": "r²SCAN", "program": "dft", "energy_above_hull_meV_per_atom": 24, "band_gap_eV": 4.15, "magnetic_order": "none"}, "notes_on_the_results": {"notes": ["The gap with spin–orbit coupling is HSE06's, less the 0.01 eV that the coupling takes from the gap in r²SCAN on this structure."], "on_the_method": {"known_error": "In our tests on 35 oxides of early transition metals to which it gave over 4 eV, HSE06's gap was always wider than the measured one, mostly an edge of absorption, by 1.0 eV on average."}}, "run_times": {"this_property": ["HSE06 single point with band energies (14 atoms, 54 k-points, bands at 3 k-points): 21 s on 16 vCPUs (Intel Xeon).", "r²SCAN+SOC single point with band energies (14 atoms, 80 k-points, with a search for the band edges over many further k-points): 14 s on 16 vCPUs (Intel Xeon).", "Together these used 9.3 vCPU-minutes.", "Of these, the runs added for a study of the band edges with spin–orbit coupling (methods run: r²SCAN+SOC) used 3.7 vCPU-minutes.", "A calculation may also rest on runs that weren't added for it."]}}